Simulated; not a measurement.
{"material": "amorphous Si₈₅Sr₁₅ oxide", "family": "silicate glasses and oxynitrides", "design": {"base": "Si", "second": "Sr", "second_percent": 15, "third": null, "third_percent": 0, "fourth": null, "fourth_percent": 0, "nitrogen": 0}, "nominal_atomic_percent": {"O": 64.91, "Si": 29.82, "Sr": 5.26}, "method": "One cell of this glass, which learned potentials quenched from the melt and DFT then relaxed. One cell's values scatter about the glass's. Springs kept the hot anions from pairing. So fast a quench leaves more disorder than a real glass has, and the composition may really crystallise or unmix. VASP then calculated the cells in r²SCAN+rVV10 at one k-point, without spin. A cell counts as relaxed if no force is over 0.15 eV/Å. A learned potential proposes how the ions follow a strain or a field, and directions in which it slides are pinned. That can leave one cell's modulus a fifth too high. The moduli are Voigt's averages, an upper bound. Neighbours are counted within 1.32 times the cation's usual distance to its three nearest anions, and their means are over the cations. The mean bond length averages each kind of bond's median. The formation energy is from the elements' crystals and molecules, whose runs had their own cutoff and k-meshes, with no correction. The electrons' responses are plain r²SCAN's. The spectrum is of independent electrons on a finer mesh, with the empty bands raised by HSE06's shift. Tauc's line is fitted where α is 30,000 to 200,000 per cm, and no gap is given where it ends well below the cells' lowest transitions. The index is at 633 nm, from ε∞ in a finite field, with that spectrum's dispersion.", "check_against_measurements": {"summary": "Against measurements on dense films and bulk glasses of oxides and oxynitrides, this method's mean error, and its root-mean-square error in a change, were: density 1% low and 5% (45 cases); Young's modulus 18% low and 21% (29 cases); index 1% high and 3% (34 cases); dielectric constant κ 3% low and 37% (76 cases); Tauc gap 13% low and 23% (31 cases, and 1 with no value). Over amorphous materials of all sorts, they were 1% high and 2% for 50 bond lengths, and 1% high and 13% for 53 coordination numbers. No formation energy or thermal conductivity was compared.", "properties": {"density": {"bar": "met", "least_change_taken_as_resolved": "12%"}, "Young's modulus": {"bar": "missed, with an error in a change of 21% (23% among films), against a bar of 11% and 64% for predicting no change", "least_change_taken_as_resolved": "26%"}, "refractive index": {"bar": "missed, with an error in a change of 4.1% among films, against a bar of 3.5% and 19% for predicting no change", "least_change_taken_as_resolved": "7%"}, "dielectric constant κ": {"bar": "missed, with an error in a change of 37% (45% among films), against a bar of 15% and 90% for predicting no change", "least_change_taken_as_resolved": "57%"}, "Tauc gap": {"bar": "missed, with an error in a change of 23%, against a bar of 9% and 39% for predicting no change", "least_change_taken_as_resolved": "26%"}, "mean bond length": {"bar": "missed, with an error in a change of 2.7% among films, against a bar of 2% and 22% for predicting no change", "least_change_taken_as_resolved": "4%"}, "mean coordination number": {"bar": "missed, with an error in a change of 13% (15% among films), against a bar of 10% and 69% for predicting no change", "least_change_taken_as_resolved": "17%"}}}, "atoms_in_the_cell": {"O": 65, "Si": 30, "Sr": 5}, "density_g_per_cm3": 2.683, "youngs_modulus_gpa": 62.426, "mean_coordination": 4.343, "mean_bond_length_angstrom": 1.843, "formation_energy_ev_per_atom": -3.028, "static_dielectric_constant": 5.657, "refractive_index": 1.529, "tauc_gap_ev": 7.196, "bulk_modulus_gpa": 40.389, "shear_modulus_gpa": 25.123, "electronic_dielectric_constant": 2.309, "hse06_gap_between_levels_at_gamma_ev": 5.834, "failures": [], "structure_from_the_learned_potential": {"cubic_cell_side_angstrom": 11.313, "positions_angstrom": {"O": [[4.039, 1.442, 4.416], [0.056, 8.785, 2.4], [6.847, 7.541, 8.478], [7.74, 9.684, 3.884], [5.975, 10.053, 1.88], [3.016, 5.557, 7.985], [7.771, 2.935, 7.445], [9.626, 6.821, 3.071], [2.636, 6.551, 5.727], [0.565, 6.229, 8.645], [6.587, 1.404, 3.588], [10.552, 4.382, 2.708], [11.096, 6.333, 1.021], [11.032, 1.745, 6.64], [8.621, 2.344, 10.473], [1.773, 4.187, 9.899], [2.506, 8.162, 7.941], [1.4, 4.213, 1.236], [6.787, 0.708, 8.619], [4.781, 5.782, 3.568], [5.569, 8.157, 3.601], [0.762, 3.935, 7.603], [2.956, 5.899, 0.077], [2.646, 2.849, 6.054], [11.264, 10.573, 6.327], [5.145, 6.512, 10.245], [3.536, 3.21, 0.161], [5.995, 1.344, 6.144], [7.036, 8.52, 6.087], [6.487, 5.197, 6.555], [7.812, 2.855, 1.737], [8.561, 9.627, 10.023], [9.356, 8.398, 0.909], [5.215, 3.151, 2.182], [10.174, 0.773, 4.298], [4.497, 7.48, 1.388], [3.344, 8.388, 10.48], [9.795, 7.292, 9.791], [2.848, 7.678, 3.434], [0.781, 8.534, 9.877], [9.583, 8.751, 5.36], [10.475, 3.898, 0.025], [7.545, 7.162, 10.917], [7.015, 3.9, 4.077], [0.691, 6.1, 4.036], [1.438, 0.836, 4.733], [7.347, 0.561, 0.649], [4.317, 0.656, 8.869], [5.683, 10.422, 10.547], [7.087, 5.055, 9.195], [4.699, 0.874, 0.931], [3.079, 0.236, 6.623], [8.3, 10.877, 6.396], [4.759, 7.436, 6.913], [10.808, 8.398, 7.6], [9.605, 5.123, 5.065], [6.09, 2.702, 11.064], [1.785, 1.573, 8.457], [0.926, 8.411, 5.268], [10.738, 2.223, 9.175], [5.494, 3.179, 8.008], [5.412, 10.573, 4.501], [5.521, 9.747, 7.983], [2.312, 10.445, 9.044], [10.656, 1.168, 0.355]], "Si": [[6.746, 4.29, 7.809], [11.292, 0.618, 5.405], [10.461, 7.626, 1.856], [5.905, 11.113, 0.684], [4.004, 7.097, 11.228], [5.513, 0.849, 4.675], [4.815, 2.495, 0.752], [11.12, 7.595, 8.975], [11.001, 8.984, 6.106], [7.522, 2.152, 0.291], [11.17, 4.716, 1.237], [2.853, 0.402, 8.213], [6.04, 8.336, 7.359], [6.172, 9.632, 3.424], [1.734, 7.23, 4.52], [4.36, 7.185, 2.995], [2.273, 8.884, 9.38], [0.494, 2.391, 7.947], [6.657, 2.918, 2.905], [8.788, 8.22, 10.697], [5.579, 10.964, 9.036], [2.77, 1.404, 5.478], [6.67, 6.54, 9.73], [8.185, 9.597, 5.497], [10.258, 2.388, 10.76], [1.561, 4.988, 8.521], [2.447, 4.383, 0.035], [6.448, 1.919, 7.572], [3.234, 6.968, 7.169], [10.455, 5.6, 3.826]], "Sr": [[4.351, 4.332, 5.402], [8.992, 2.814, 5.172], [9.327, 11.24, 8.559], [10.12, 10.856, 2.063], [7.328, 6.272, 4.53]]}}, "structure_relaxed_by_dft": {"cubic_cell_side_angstrom": 11.283, "positions_angstrom": {"O": [[4.044, 1.463, 4.401], [0.085, 8.731, 2.425], [6.84, 7.533, 8.471], [7.722, 9.658, 3.877], [5.956, 10.016, 1.881], [3.012, 5.545, 7.988], [7.767, 2.933, 7.435], [9.593, 6.792, 3.079], [2.623, 6.527, 5.722], [0.563, 6.231, 8.643], [6.587, 1.403, 3.572], [10.502, 4.35, 2.716], [11.041, 6.3, 1.022], [11.018, 1.759, 6.567], [8.592, 2.326, 10.411], [1.736, 4.167, 9.878], [2.491, 8.143, 7.938], [1.383, 4.19, 1.25], [6.786, 0.701, 8.609], [4.768, 5.746, 3.57], [5.55, 8.127, 3.614], [0.759, 3.957, 7.552], [2.926, 5.883, 0.077], [2.617, 2.84, 6.034], [11.237, 10.558, 6.295], [5.119, 6.487, 10.206], [3.512, 3.194, 0.158], [5.99, 1.343, 6.134], [7.023, 8.504, 6.078], [6.472, 5.195, 6.549], [7.802, 2.854, 1.713], [8.524, 9.622, 10.019], [9.342, 8.39, 0.926], [5.209, 3.148, 2.166], [10.144, 0.764, 4.241], [4.509, 7.436, 1.387], [3.329, 8.372, 10.471], [9.745, 7.281, 9.777], [2.844, 7.65, 3.423], [0.76, 8.54, 9.883], [9.558, 8.718, 5.356], [10.43, 3.873, 0.023], [7.506, 7.155, 10.923], [7.007, 3.895, 4.067], [0.692, 6.066, 4.026], [1.448, 0.815, 4.683], [7.321, 0.555, 0.637], [4.315, 0.676, 8.839], [5.652, 10.375, 10.517], [7.094, 5.045, 9.19], [4.675, 0.862, 0.93], [3.075, 0.231, 6.594], [8.29, 10.866, 6.382], [4.748, 7.411, 6.901], [10.782, 8.397, 7.599], [9.579, 5.104, 5.083], [6.066, 2.686, 11.015], [1.772, 1.58, 8.418], [0.928, 8.383, 5.266], [10.69, 2.25, 9.09], [5.484, 3.175, 7.997], [5.394, 10.547, 4.499], [5.492, 9.728, 7.949], [2.311, 10.433, 9.028], [10.644, 1.133, 0.261]], "Si": [[6.742, 4.286, 7.802], [11.266, 0.617, 5.349], [10.434, 7.595, 1.87], [5.881, 11.071, 0.681], [3.988, 7.072, 11.201], [5.511, 0.855, 4.661], [4.795, 2.482, 0.741], [11.078, 7.59, 8.975], [10.976, 8.967, 6.098], [7.502, 2.143, 0.271], [11.119, 4.685, 1.242], [2.849, 0.414, 8.185], [6.024, 8.313, 7.345], [6.153, 9.601, 3.424], [1.729, 7.203, 4.509], [4.355, 7.152, 2.992], [2.259, 8.875, 9.375], [0.496, 2.408, 7.879], [6.652, 2.92, 2.887], [8.749, 8.212, 10.693], [5.565, 10.936, 9.012], [2.763, 1.397, 5.446], [6.653, 6.526, 9.72], [8.169, 9.578, 5.488], [10.229, 2.381, 10.679], [1.549, 4.983, 8.505], [2.422, 4.364, 0.04], [6.443, 1.915, 7.564], [3.223, 6.95, 7.162], [10.423, 5.57, 3.835]], "Sr": [[4.354, 4.296, 5.392], [8.967, 2.791, 5.153], [9.305, 11.229, 8.556], [10.177, 10.814, 1.999], [7.324, 6.263, 4.526]]}}, "run_times": ["melt and quench on the learned potential PET-MAD-S 1.6 (with VASP's single points, to correct its pressure), 6 runs (100 to 102 atoms): 4,332 to 8,133 s each on 4 vCPUs (AMD EPYC, Intel Xeon).", "r²SCAN+rVV10 relaxation in VASP, 6 runs (100 to 102 atoms): 266 to 2,433 s each on 16 vCPUs (AMD EPYC, Intel Xeon).", "r²SCAN response to a field in VASP, 4 runs (100 to 102 atoms): 1,033 to 1,884 s each on 16 vCPUs (AMD EPYC).", "r²SCAN+rVV10 force constants in VASP, 4 runs (100 to 102 atoms): 452 to 1,139 s each on 16 vCPUs (AMD EPYC).", "r²SCAN+rVV10 elastic constants in VASP, 6 runs (100 to 102 atoms): 697 to 1,323 s each on 16 vCPUs (AMD EPYC, Intel Xeon).", "HSE06 levels in VASP, 4 runs (100 to 102 atoms): 148 to 226 s each on 16 vCPUs (AMD EPYC).", "r²SCAN optical spectrum in VASP, 4 runs (100 to 102 atoms): 473 to 720 s each on 16 vCPUs (AMD EPYC, Intel Xeon)."]}